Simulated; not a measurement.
{"film": "amorphous Ga₂O₃", "defect": "an oxygen vacancy", "method": "Plane-wave PAW DFT in VASP 6.6.1, with the potentials In_d, Ga_d_GW, Zn, O and H, at 450 eV, in a periodic amorphous cell of about 72 metal atoms, made self-consistent at the one k-point (¼, ¼, ¼). Each run begins with a rough one in PBEsol, which in a charged cell gives a BRMIX warning, as it starts from neutral atoms. Every run is a single point at a structure that r²SCAN relaxed in our DFT code, in a cell that a learned potential had quenched. A defect's structure is a minimum from a search about one site. It needn't be the lowest there, nor its charge the stable one. The cell has one defect for about 100 O, and a uniform background cancels any charge. Its O are matched to the perfect film's by the least movement, which also names any vacant site, and a distance from the defect is from the nearest of that site and its H. The O K edge is the absorption of X-rays by one O's 1s electron, in the dipole approximation, as the mean of three polarisations. The cell is made self-consistent, without spin, with a whole 1s electron or half of one taken from that O and from the cell, in the meta-GGA r²SCAN or LAK. With that density held, the empty levels are found at four special k-points. A line's energy is its level, plus the cost in total energy of the whole hole in the same functional, plus one constant for each method, which puts crystalline ZnO's highest peak at 537.6 eV, the median of seven published spectra, which span 1.1 eV. Lines are Gaussians, 1 eV wide at half height, and there are no vibrations or excitations of a second electron. Everything is for 528 to 548 eV. The edge is where the cross-section first reaches 0.25 Mb, the mean energy is weighted by it, and a peak is a maximum that stands out by 3% of the highest. An initial-state shift is the depth of r²SCAN's 1s level with no hole, less the mean in the perfect cell. For that, the levels of the half of the atoms that lie furthest from the defect are aligned with the perfect cell's. The O is the hydroxyl's, or at a vacancy the one within 4 Å whose level the vacancy changes most, up or down. It's compared with the O at the same site of the perfect film. A film's spectrum would be the mean over all its O. The initial-state shifts aren't corrected for the charged defect's periodic images or background. In, Ga and Zn count as bonded to O within 2.65, 2.35 and 2.5 Å, and to H within 2.45, 2.2 and 2.25, and H to O within 1.3.", "film's_making": "The film is modelled by 8 cubic, periodic and stoichiometric cells of 180 atoms, with no surface and no hydrogen of their own. A learned potential cooled each from a melt, at 10 K/ps from 1,900 to 700 K, at no pressure. r²SCAN relaxed the cells to zero pressure, though a cube keeps a shear stress of about 1 GPa, and aged them: it put a vacancy (neutral, and +2) or a proton at each O, or a hydride beside each metal atom, relaxed, undid that and relaxed again, and kept any form that was over 0.04 eV lower with no O–O or metal–metal bond. A wider search can still find lower ones. A sputtered or ALD film isn't made so, and its structure may differ.", "known_errors": "At three sites in r²SCAN with a whole hole, a 3×3×3 mesh in place of the four k-points changed the cross-section by 1% on average, and moved the edge and peaks by at most 0.1 eV, though a faint peak can come or go. No larger cell was tried, and no second code has repeated a spectrum.", "lab_check": "Six measured peaks of crystalline β-Ga₂O₃, In₂O₃ and Mg(OH)₂ were compared with our nearest ones. On the scale that we had fixed beforehand, from the highest peaks of ZnO and MgO, r²SCAN's with a whole hole were 1.0 eV off on average, or 30% of the peaks' spacing, which misses our bar of 15%. That matched different peaks of MgO, so after seeing the spectra we set the scale here on ZnO alone. On it the miss is 0.5 eV (15%) with a whole hole in either functional, which is no fresh test. Half a hole does as well on the oxides, but gives no separate first peak in the hydroxide. The heights weren't checked, and we found no measured spectrum of a film like these or of a defect.", "series": "O K edges: oxygen vacancies in amorphous Ga₂O₃", "cell": {"name": "cell 4, site 104, from a later search", "atoms_with_no_defect": "Ga72 O108", "side_Å": 12.82, "film's_density_g/cm³": 5.26}, "charge": "+2", "metals_about_the_vacant_site_in_the_perfect_film": "Ga3", "atoms_within_4_Å_of_the_defect_or_described_below,_by_their_numbers_in_this_cell,_xyz_in_Å": "the vacant site: 0.00 0.00 0.00; O 175: 0.41 -1.66 -0.35; Ga 11: 0.24 -0.40 -1.69; O 101: -0.47 1.22 -1.43; Ga 68: -0.34 -1.56 1.43; Ga 36: -0.02 2.42 -0.04; O 157: 1.65 1.75 0.49; O 139: 1.14 -0.69 2.29; O 167: -2.01 -1.86 0.31; Ga 45: 2.38 0.30 1.40; O 112: -1.84 2.16 0.65; O 131: 2.83 -0.78 -0.05; O 114: -0.83 -1.60 -2.65; Ga 37: -1.34 -2.73 -1.20; O 81: 1.64 -0.41 -2.87; Ga 15: 2.29 -2.36 -0.89; O 103: -1.33 -1.12 3.05; O 161: -0.22 -3.32 1.99; Ga 50: -1.03 2.26 -2.99", "about_this_form": ["This form is a minimum in r²SCAN, but not in HSE06. Relaxing it in HSE06 in our DFT code led to another structure, with a move of 0.8 Å and a formation energy about 0.1 eV lower. All values here, HSE06's included, are at r²SCAN's structure.", "The perfect film here is a lower form of the cell, to which the search for this defect led.", "The film doesn't go back once this defect is undone, so its changes include a lasting rearrangement."], "O": "atom 114", "is": "the most changed O within 4 Å", "neighbours_(and_how_many_O_each_metal_has)": "Ga at 1.83 Å (4 O), Ga at 1.87 Å (4 O), Ga at 1.91 Å (5 O)", "from_the_defect_Å": 3.2, "in_the_perfect_film": "Ga at 1.82 Å (5 O), Ga at 1.91 Å (5 O), Ga at 2.20 Å (6 O)", "moved_from_there_Å": 0.58, "initial-state_shift_in_r²SCAN_eV": 0.53, "of_which_the_change_from_the_perfect_film_eV": 0.98, "absorption_in_the_perfect_film": {"cross-section_in_Mb_at_every_0.5_eV_from_528_eV": {"r²SCAN, whole hole": "0.00 0.00 0.00 0.00 0.00 0.00 0.02 0.08 0.19 0.40 0.75 1.15 1.32 1.12 0.89 0.85 0.80 0.60 0.49 0.48 0.50 0.55 0.59 0.60 0.59 0.59 0.55 0.49 0.50 0.47 0.40 0.34 0.33 0.35 0.37 0.37 0.37 0.37 0.38 0.36 0.35", "r²SCAN, half a hole": "0.00 0.00 0.00 0.00 0.00 0.01 0.03 0.08 0.16 0.28 0.50 0.88 1.25 1.27 1.15 1.14 0.99 0.76 0.68 0.64 0.64 0.65 0.65 0.67 0.74 0.78 0.70 0.66 0.64 0.56 0.46 0.42 0.41 0.40 0.41 0.40 0.41 0.43 0.41 0.37 0.38", "LAK, whole hole": "0.00 0.00 0.00 0.00 0.00 0.00 0.03 0.09 0.21 0.42 0.76 1.15 1.30 1.09 0.87 0.82 0.73 0.57 0.51 0.47 0.47 0.52 0.55 0.56 0.55 0.55 0.52 0.47 0.48 0.47 0.41 0.35 0.33 0.34 0.36 0.36 0.35 0.35 0.37 0.36 0.36"}, "peaks_in_eV_(and_Mb)": {"r²SCAN, whole hole": "533.9 (1.32), 539.5 (0.60)", "r²SCAN, half a hole": "534.2 (1.31), 540.4 (0.78)", "LAK, whole hole": "533.9 (1.31), 539.4 (0.56)"}, "edge_eV": {"r²SCAN, whole hole": 532.17, "r²SCAN, half a hole": 532.39, "LAK, whole hole": 532.12}, "mean_energy_eV": {"r²SCAN, whole hole": 538.55, "r²SCAN, half a hole": 538.82, "LAK, whole hole": 538.51}}, "absorption_with_the_defect": {"cross-section_in_Mb_at_every_0.5_eV_from_528_eV": {"r²SCAN, whole hole": "0.00 0.00 0.00 0.00 0.00 0.00 0.00 0.00 0.02 0.06 0.19 0.46 0.82 1.14 1.22 1.08 0.98 0.98 0.95 0.84 0.75 0.71 0.73 0.73 0.63 0.55 0.55 0.54 0.53 0.55 0.52 0.44 0.36 0.31 0.30 0.30 0.31 0.33 0.36 0.38 0.41", "r²SCAN, half a hole": "0.00 0.00 0.00 0.00 0.00 0.00 0.00 0.01 0.03 0.08 0.17 0.32 0.57 0.88 1.06 1.03 0.97 1.14 1.23 1.05 0.91 0.87 0.90 0.89 0.78 0.73 0.72 0.70 0.72 0.73 0.67 0.56 0.46 0.42 0.39 0.36 0.38 0.39 0.41 0.44 0.44", "LAK, whole hole": "0.00 0.00 0.00 0.00 0.00 0.00 0.00 0.00 0.02 0.08 0.22 0.48 0.80 1.10 1.18 1.06 0.97 0.95 0.89 0.78 0.70 0.66 0.67 0.67 0.60 0.56 0.55 0.52 0.51 0.54 0.51 0.43 0.35 0.31 0.31 0.30 0.30 0.33 0.35 0.37 0.41"}, "peaks_in_eV_(and_Mb)": {"r²SCAN, whole hole": "534.8 (1.23), 539.3 (0.74)", "r²SCAN, half a hole": "535.1 (1.07), 536.9 (1.24)", "LAK, whole hole": "534.8 (1.19)"}, "edge_eV": {"r²SCAN, whole hole": 533.13, "r²SCAN, half a hole": 533.31, "LAK, whole hole": 533.07}, "mean_energy_eV": {"r²SCAN, whole hole": 539.01, "r²SCAN, half a hole": 539.48, "LAK, whole hole": 539.0}}, "change_from_the_perfect_film_eV": {"edge": {"r²SCAN, whole hole": 0.96, "r²SCAN, half a hole": 0.92, "LAK, whole hole": 0.95}, "mean energy": {"r²SCAN, whole hole": 0.46, "r²SCAN, half a hole": 0.66, "LAK, whole hole": 0.49}}, "run_times": ["r²SCAN ground state, with core levels and field gradients, in VASP, 2 runs (179 to 180 atoms): 556 to 612 s each on 16 vCPUs (AMD EPYC).", "r²SCAN single point with a core hole, and its absorption at that density, in VASP, 2 runs (179 to 180 atoms): 2,364 to 2,634 s each on 16 vCPUs (AMD EPYC).", "r²SCAN single point with half a core hole, and its absorption at that density, in VASP, 2 runs (179 to 180 atoms): 2,210 to 3,807 s each on 16 vCPUs (AMD EPYC).", "LAK single point with a core hole, and its absorption at that density, in VASP, 2 runs (179 to 180 atoms): 2,309 to 3,315 s each on 16 vCPUs (AMD EPYC).", "LAK ground state, with core levels and field gradients, in VASP, 2 runs (179 to 180 atoms): 444 to 570 s each on 16 vCPUs (AMD EPYC, Intel Xeon)."]}